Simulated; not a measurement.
{"material": "P4₁2₁2 Ti₅Si₄(001) on P6₃/mmc AuSn(10-11)", "family": "joints between two conductors", "design": {"substrate": "AuSn", "film": "Ti5Si4", "fit": 1}, "method": "One abrupt interface between two stoichiometric slabs in vacuum, at 0 K, with the film strained to the substrate. Indices are on the axes of each space group's standard setting. Each crystal was relaxed beforehand in r²SCAN+rVV10 in VASP. The learned potential PET-MAD ranked its faces and endings, and with D3 chose the arrangement, and but for magnetic metals and some other magnets set the film's thinning and inner displacements and each slab's far face, which DFT holds as they are. r²SCAN+rVV10 in our DFT code (PAW, 480 eV, dipole correction) relaxed up to 6 Å on each side of the interface, and the same atoms of each slab alone, for up to three pairs of endings. The values are those of the pair with the highest work of separation less the cost of its two cuts, which is the potential's less what the bare slabs gain in DFT. That pair's bare substrate is then looked up in a table, made once beforehand, of the slabs that this library's calculations relaxed for the same cut of that face. The lowest in the same cell and on the same k-mesh is taken, unless one on another mesh, or in a smaller cell that tiles this one, is clearly lower. Any with more paired anions is passed over. The table's slab is run as it stands, in this cell and on this k-mesh, and here it's 0.07 J/m² lower than the search's own. So the work of separation, the substrate's bare levels and the contact potential are that slab's. The bare film is the search's own, and may not be its lowest.", "check_against_measurements": {"summary": "The works were compared with published values for 30 pairs. The 6 pairs of solid elements, whose values rest on estimated surface energies, were 0.27 J/m² off (root mean square), but the 24 of a metal on a carbide, nitride or boride, mostly measured as liquid drops and then raised by 28% (the median by which the solid metals' calculated surface energies exceed their liquids' measured surface tensions), were 1.3 J/m² too high on average, and their differences hardly beat predicting none (1.15 against 1.26 J/m²). The work functions of 41 faces, nearly all of elements, were 0.31 eV off, and 0.11 eV too low on average. Works between other compounds, and the distance, are unchecked. About a fifth of the library was added after this comparison: most of its magnets, ordered alloys and semimetals, every crystal of over 24 atoms, and those with Pr, Nd or a noble gas.", "properties": {"work of separation": {"bar": "missed, with an error in a change of 1.18 J/m², against a bar of 0.45 and 1.44 for predicting no change", "least_change_taken_as_resolved": "1.45 J/m²"}, "contact potential": {"bar": "missed, with an error in a change of 0.41 eV, against a bar of 0.30 and 0.82 for predicting no change", "least_change_taken_as_resolved": "0.45 eV"}}}, "warnings": ["Only those faces of Ti₅Si₄ that have small cells were tried, so it may have one of lower energy.", "Nothing tests how far the two crystals would react in time, or whether this interface could be grown. Other faces, endings or oxygen contents can give very different values."], "caution": "Some of these results are doubtful; see the notes after them.", "substrate": {"formula": "AuSn", "space_group": "P6_3/mmc", "lattice_lengths_A": [4.334, 4.334, 5.586], "face": "(10-11)", "cells_in_the_ending": 1, "outer_planes_before_relaxing": "Au, AuSn at 1.4 Å, Sn at 1.8 Å", "on_the_relaxed_bare_face": "each element's outermost atom lies at a depth of 0.0 Å for Sn and 0.7 Å for Au", "bare_work_function_eV": 4.34}, "film": {"formula": "Ti5Si4", "space_group": "P4_12_12", "lattice_lengths_A": [6.679, 6.679, 12.144], "face": "(001)", "cells_in_the_ending": 1, "outer_planes_before_relaxing": "Ti, Ti at 0.4 Å, Si₂ at 0.9 Å, Ti₂ at 1.5 Å", "on_the_relaxed_bare_face": "each element's outermost atom lies at a depth of 0.0 Å for Ti and 0.4 Å for Si", "note": "The lattice lengths are the unstrained crystal's, and the bare levels the strained film's.", "bare_work_function_eV": 3.57}, "fit": "2 cells of Ti₅Si₄(001) on 3 of AuSn(10-11), with [1-10] along [1-10-1], in 87.5 Å² and 120 atoms; the film is strained by +0.8% and −2.6% in the plane and +0.6% along its normal", "values": {"work_of_separation_J_per_m2": 2.66, "shortest_distance_across_A": 2.46, "contact_potential_eV": -0.77}, "standard_errors": {}, "definitions": {"work_of_separation_J_per_m2": "The energy to part the interface into two relaxed slabs, with the film still strained.", "shortest_distance_across_A": "The shortest distance between an atom of the substrate and one of the film.", "contact_potential_eV": "The film's work function less the substrate's, on the bare faces that join."}, "search": ["the learned potential PET-MAD, with D3's dispersion, relaxed 96 placings of 6 pairs of endings, and has a work of separation of 2.95 J/m² for this one, against its own bare slabs", "AuSn ends, before relaxing and in one cell of its face, in Au, AuSn at 1.4 Å, Sn at 1.8 Å", "Ti₅Si₄ ends, before relaxing and in one cell of its face, in Ti, Ti at 0.4 Å, Si₂ at 0.9 Å, Ti₂ at 1.5 Å", "Ti₅Si₄ is chiral, and the search may have laid it in either hand"], "other_endings": ["with Ti₅Si₄ ending in Si, Ti at 0.4 Å, Ti at 0.8 Å, Ti at 1.2 Å (the cut goes through a plane of Si₂, and leaves it partly filled, with Si), the search's own cells rank 0.31 J/m² behind in the same DFT, and that pair was taken no further", "with Ti₅Si₄ ending in Ti, Si₂ at 0.5 Å, Ti₂ at 1.1 Å, Si₂ at 1.8 Å, the search's own cells rank 0.33 J/m² behind in the same DFT, and that pair was taken no further"], "bonding": "shortest distance across 2.46 Å (Si–Au, the film's atom first); contacts within 1.17 times their covalent radii and 0.7 Å of both atoms' shortest: Si–Au 8.0 per nm² at 2.46–2.67 Å, Si–Sn 2.3 per nm² at 2.68–2.92 Å, Ti–Au 17.1 per nm² at 2.75–3.10 Å, Ti–Sn 12.6 per nm² at 2.78–3.27 Å", "structure": {"cell_A": [[-6.501, -6.73, 0.0], [6.501, -6.73, 0.0], [0.0, 0.0, 38.4]], "symbols": "Sn Au Sn Au Sn Au Sn Au Sn Au Sn Au Sn Au Sn Au Sn Au Sn Au Sn Au Sn Au Sn Au Sn Au Sn Au Sn Au Sn Au Sn Au Sn Au Sn Au Sn Au Sn Au Sn Au Sn Au Ti Si Si Ti Ti Si Si Ti Ti Ti Si Si Ti Ti Si Si Ti Ti Ti Si Si Ti Ti Si Si Ti Ti Ti Si Si Ti Ti Si Si Ti Ti Ti Si Si Ti Ti Si Si Ti Ti Ti Si Si Ti Ti Si Si Ti Ti Ti Si Si Ti Ti Si Si Ti Ti Ti Si Si Ti Ti Si Si Ti Ti", "substrate_atoms": 48, "positions_from_the_learned_potential_A": [[0.0, -5.44, 7.64], [-2.16, -3.55, 7.95], [0.01, -1.92, 8.02], [-2.17, -6.16, 9.37], [-2.16, -3.67, 10.75], [0.0, -1.83, 10.93], [4.34, -6.69, 11.14], [0.0, -4.19, 12.52], [0.04, -1.64, 13.81], [0.03, -6.65, 13.9], [-2.14, -4.58, 14.23], [4.31, -8.89, 15.56], [0.66, -7.45, 17.82], [-0.9, -5.79, 16.38], [-0.1, -3.14, 17.12], [-3.37, -7.32, 19.3], [4.34, -5.44, 7.64], [2.18, -3.55, 7.95], [-2.16, -8.65, 8.02], [2.17, -6.16, 9.37], [2.17, -3.67, 10.75], [-2.17, -8.56, 10.93], [-4.33, -6.69, 11.14], [-2.17, -10.92, 12.52], [-2.23, -8.42, 13.82], [4.33, -6.51, 13.99], [2.13, -4.69, 14.44], [-4.34, -8.96, 15.76], [4.4, -6.32, 16.72], [1.96, -5.03, 18.05], [-2.31, -9.57, 17.65], [3.11, -7.47, 19.26], [-4.33, -5.44, 7.64], [0.01, -10.28, 7.95], [2.18, -8.65, 8.02], [0.0, -12.89, 9.37], [0.0, -10.4, 10.75], [2.17, -8.56, 10.93], [0.0, -6.69, 11.14], [2.17, -10.92, 12.52], [2.11, -8.43, 13.88], [-4.32, -6.56, 14.07], [0.03, -11.38, 14.41], [-0.25, -8.92, 15.7], [-3.7, -6.15, 16.79], [0.52, -11.17, 17.35], [3.15, -9.97, 17.81], [0.5, -0.53, 18.02], [3.16, -7.32, 30.68], [1.33, -5.48, 30.76], [-1.58, -9.16, 30.4], [3.14, -4.02, 29.91], [-0.09, -7.31, 29.85], [1.79, -8.74, 29.19], [-2.02, -5.92, 29.11], [-0.12, -4.0, 28.85], [2.02, -6.19, 28.33], [4.12, -8.34, 27.89], [2.18, -10.41, 27.57], [-0.42, -6.37, 27.42], [0.91, -8.33, 26.83], [4.12, -4.97, 26.77], [-1.02, -9.76, 26.24], [2.85, -7.02, 26.05], [0.91, -5.0, 25.69], [3.03, -9.55, 25.3], [-1.32, -7.36, 24.91], [0.6, -9.36, 24.51], [3.22, -5.36, 24.36], [-1.4, -10.67, 23.8], [1.85, -7.37, 23.76], [-0.02, -5.94, 23.16], [3.87, -8.69, 23.03], [1.89, -10.69, 22.67], [-0.24, -8.48, 22.22], [-2.33, -6.25, 21.89], [-0.43, -4.3, 21.42], [2.16, -8.35, 21.46], [0.91, -6.3, 20.73], [-2.3, -9.61, 20.67], [2.75, -4.74, 20.35], [-0.99, -7.62, 19.92], [0.86, -9.67, 19.72], [-1.24, -5.12, 19.03], [-3.35, -7.32, 30.68], [-5.17, -5.48, 30.76], [-1.58, -2.43, 30.4], [-3.36, -4.02, 29.91], [-0.09, -0.58, 29.85], [1.79, -2.01, 29.19], [4.48, -5.92, 29.11], [-0.12, -10.73, 28.85], [-4.49, -6.19, 28.33], [-2.38, -8.34, 27.89], [2.18, -3.68, 27.57], [6.08, -6.37, 27.42], [0.91, -1.6, 26.83], [-2.38, -4.97, 26.77], [-1.02, -3.03, 26.24], [-3.65, -7.02, 26.05], [0.91, -11.73, 25.69], [-3.47, -9.55, 25.3], [5.18, -7.36, 24.91], [0.59, -2.61, 24.52], [-3.27, -5.36, 24.36], [-1.38, -3.95, 23.79], [-4.66, -7.35, 23.77], [-0.04, -12.67, 23.16], [-2.63, -8.66, 23.05], [1.88, -3.92, 22.7], [-0.23, -1.76, 22.21], [4.15, -6.28, 21.87], [-0.45, -11.03, 21.43], [-4.32, -8.29, 21.47], [-5.65, -6.3, 20.73], [-2.33, -2.97, 20.65], [-3.75, -4.86, 20.21], [5.47, -7.68, 19.91], [0.88, -2.88, 19.77], [-1.43, -11.9, 19.15]], "relaxed_positions_A": [[0.0, -5.44, 7.64], [-2.16, -3.55, 7.95], [0.01, -1.92, 8.02], [-2.17, -6.16, 9.37], [-2.16, -3.67, 10.75], [0.0, -1.83, 10.93], [4.34, -6.69, 11.14], [0.0, -4.19, 12.52], [0.03, -1.68, 13.82], [0.01, -6.64, 13.92], [-2.15, -4.58, 14.25], [4.3, -8.88, 15.58], [0.7, -7.44, 17.83], [-0.89, -5.77, 16.42], [-0.11, -3.1, 17.13], [-3.35, -7.31, 19.34], [4.34, -5.44, 7.64], [2.18, -3.55, 7.95], [-2.16, -8.65, 8.02], [2.17, -6.16, 9.37], [2.17, -3.67, 10.75], [-2.17, -8.56, 10.93], [-4.33, -6.69, 11.14], [-2.17, -10.92, 12.52], [-2.23, -8.43, 13.83], [4.36, -6.51, 13.99], [2.11, -4.7, 14.48], [-4.34, -8.92, 15.75], [4.44, -6.34, 16.75], [1.99, -4.98, 18.03], [-2.29, -9.55, 17.67], [3.12, -7.44, 19.28], [-4.33, -5.44, 7.64], [0.01, -10.28, 7.95], [2.18, -8.65, 8.02], [0.0, -12.89, 9.37], [0.0, -10.4, 10.75], [2.17, -8.56, 10.93], [0.0, -6.69, 11.14], [2.17, -10.92, 12.52], [2.12, -8.42, 13.89], [-4.35, -6.54, 14.08], [0.04, -11.34, 14.38], [-0.18, -8.89, 15.7], [-3.67, -6.16, 16.82], [0.5, -11.17, 17.27], [3.11, -9.96, 17.83], [0.55, -0.49, 18.06], [3.15, -7.29, 30.72], [1.33, -5.45, 30.8], [-1.58, -9.14, 30.43], [3.13, -3.99, 29.95], [-0.09, -7.28, 29.89], [1.78, -8.71, 29.23], [-2.02, -5.89, 29.15], [-0.12, -3.97, 28.89], [2.01, -6.16, 28.37], [4.11, -8.31, 27.93], [2.18, -10.38, 27.61], [-0.43, -6.34, 27.46], [0.91, -8.3, 26.87], [4.12, -4.94, 26.81], [-1.02, -9.73, 26.28], [2.85, -6.99, 26.09], [0.91, -4.97, 25.73], [3.03, -9.52, 25.34], [-1.33, -7.33, 24.94], [0.59, -9.32, 24.55], [3.22, -5.34, 24.39], [-1.4, -10.65, 23.82], [1.86, -7.34, 23.79], [-0.03, -5.92, 23.18], [3.86, -8.66, 23.06], [1.88, -10.66, 22.71], [-0.24, -8.47, 22.26], [-2.34, -6.24, 21.91], [-0.44, -4.3, 21.45], [2.16, -8.32, 21.49], [0.92, -6.28, 20.73], [-2.3, -9.59, 20.72], [2.75, -4.72, 20.37], [-0.97, -7.63, 19.93], [0.84, -9.69, 19.74], [-1.21, -5.09, 19.07], [-3.35, -7.29, 30.72], [-5.17, -5.45, 30.8], [-1.58, -2.41, 30.43], [-3.37, -3.99, 29.95], [-0.09, -0.55, 29.89], [1.78, -1.98, 29.23], [4.48, -5.89, 29.15], [-0.12, -10.7, 28.89], [-4.49, -6.16, 28.37], [-2.39, -8.31, 27.93], [2.18, -3.65, 27.61], [6.07, -6.34, 27.46], [0.91, -1.57, 26.87], [-2.38, -4.94, 26.81], [-1.02, -3.0, 26.28], [-3.65, -6.99, 26.09], [0.91, -11.7, 25.73], [-3.48, -9.52, 25.34], [5.18, -7.33, 24.94], [0.58, -2.59, 24.56], [-3.27, -5.34, 24.39], [-1.39, -3.93, 23.82], [-4.65, -7.33, 23.81], [-0.05, -12.65, 23.19], [-2.64, -8.64, 23.09], [1.87, -3.89, 22.73], [-0.23, -1.74, 22.25], [4.15, -6.27, 21.89], [-0.45, -11.04, 21.47], [-4.31, -8.27, 21.5], [-5.63, -6.29, 20.77], [-2.35, -2.93, 20.67], [-3.76, -4.83, 20.24], [5.49, -7.67, 19.92], [0.88, -2.88, 19.78], [-1.41, -11.88, 19.18]], "largest_force_eV_per_A": 0.029}, "notes_on_the_results": {"warnings": ["The joined cell has rearranged, moving an atom of Au in AuSn by 2.0 Å, and another search could end elsewhere.", "Alone, the slab of AuSn has rearranged, moving an atom of Sn by 2.9 Å. Its bare levels are that slab's, and the work is measured against it.", "The method joins the film to the table's slab again only where under 0.5 J/m² of work is left, so this joined cell is the search's own, and may not be the lowest. A lower one would have a higher work, and could have another line-up and dipole.", "The comparison with measurements had each search's own bare slabs and joined cell, so it doesn't test a work that is found this way."]}, "run_times": ["structure search with the learned potential PET-MAD and D3 (120 atoms): 492 s on 16 vCPUs (AMD EPYC).", "r²SCAN+rVV10 relaxation of a slab in our DFT code, 7 runs (48 to 120 atoms): 56 to 276 s each on 16 vCPUs (AMD EPYC, Intel Xeon).", "r²SCAN+rVV10 single point of a slab in our DFT code, 7 runs (48 to 120 atoms): 43 to 292 s each on 16 vCPUs (AMD EPYC, Intel Xeon).", "r²SCAN+rVV10 single point of the table's slab in our DFT code (48 atoms): 64 s on 16 vCPUs (AMD EPYC)."]}